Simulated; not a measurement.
{"formula": "BaMg4Au", "space_group": "Pmma", "property": "Mössbauer parameters", "of": {"nucleus": "197Au"}, "method": {"name": "r²SCAN", "program": "dft", "known_error": "Those of linear gold(I) were 11 to 38% too small, and those of square-planar gold(III) up to 1.9 mm/s off, most of all where the measured one is near zero."}, "notes": ["Spin–orbit coupling is left out, which can move the gradients at and beside Au. In our tests it moved some heavy elements' by next to nothing, and Bi's in Bi₂Se₃ by over half.", "The line was fitted to shifts from −1.47 to +2.45 mm/s, so one outside that range may be further off."], "structure": {"cell": {"a": 8.908, "b": 4.46, "c": 8.22}, "sites": [["Ba", "2e", 0.25, 0, 0.4082], ["Mg", "2a", 0, 0, 0], ["Mg", "2f", 0.25, 0.5, 0.0438], ["Mg", "4j", 0.0688, 0.5, 0.7267], ["Au", "2e", 0.25, 0, 0.8175]], "relaxed_in": "r²SCAN", "starting_structure": "a calculated one from the Alexandria database"}, "values": {"sites": {"Au": {"isomer_shift_mm_per_s": null, "quadrupole_splitting_mm_per_s": 0.81, "Vzz_1e21_V_per_m2": 7.39, "asymmetry": 0.42, "Vzz_axis": "along c"}}}, "ground_state": {"method": "r²SCAN", "program": "dft", "energy_above_hull_meV_per_atom": 15, "magnetic_order": "none"}, "notes_on_the_results": {"notes": ["The parameters are for atoms at rest. Velocities are for the γ ray of 77.3 keV. The splitting has the sign of eQVzz, for the ground level's tabulated quadrupole moment Q of +547 mb (Stone, IAEA, INDC(NDS)-0833, 2021).", "At Au the isomer shift comes out as +5.59 mm/s.", "By Löwdin's projections in the DFT code, Au's d orbitals hold 9.80 electrons, and dxy + dx²−y² − (dxz + dyz)/2 − dz² is 0.00, with z along the axis of Vzz. These counts move charge from anions to cations, so they compare only between sites with like neighbours, and to about 0.03 electron. A positive imbalance makes Vzz more positive, but uneven p orbitals, which aren't counted, often outweigh it.", "The isomer shift is against a source in Pt, from the density at the nucleus by a straight line that is fitted to the measured shifts of 12 sites. It misses those by nearly a fifth of their range, so the shift isn't given as a value."]}, "run_times": {"this_property": ["r²SCAN single point with electric field gradients (12 atoms, 600 k-points): 52 s on 4 vCPUs (Intel Xeon).", "r²SCAN single point with electric field gradients on a coarser k-mesh as a check (12 atoms, 270 k-points): 38 s on 4 vCPUs (Intel Xeon).", "r²SCAN single point (12 atoms, 270 k-points): 15 s on 16 vCPUs (AMD EPYC).", "Together these used 10 vCPU-minutes."]}}